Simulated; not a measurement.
{"film": "Ti5Si3", "face": "Ti₅Si₃(0001)", "precursor": "Ti(CH3)2Cp2", "co_reactants": ["SiH2Cl2"], "abbreviations": {"CpH": "cyclopentadiene, C5H6", "Cp": "cyclopentadienyl, C5H5"}, "about": "A calculated cycle of thermal atomic layer deposition (ALD), in growth on one face of the film itself, so it says nothing of nucleation on another material. Its values are calculated, and use a measurement only where they say so. The precursor and the process may never have been tried, and volatility wasn't calculated. * marks an adsorbed species, (g) a gas and (s) a solid. Formulas show which atoms are joined, and no multiple bonds.", "caveat": "In rev-vdW-DF2's tests of this slab with Cl, CO and an adatom, a finer k-mesh than the energies' moved an energy of adsorption by up to 0.005 eV (0.2%), and more held layers by 0.08 eV (3.8%), where the percentages are of those energies' mean size. The moments lie in the slab's held underside, and the calculated crystal has none. They vary by a few μB a cell with the method and the k-mesh, at little cost in energy. r²SCAN+rVV10 would make the clean slab a stronger magnet, and 10 meV an atom lower than without spin, but that state isn't used.", "series": ["Thermal ALD on Ti₅Si₃(0001) with SiH2Cl2, in which the metal's precursor changes", "Thermal ALD on Ti₅Si₃(0001) from Ti(CH3)2Cp2, in which the co-reactant changes", "Thermal ALD from Ti(CH3)2Cp2 and SiH2Cl2, in which the film or its face changes"], "conditions": "Ti(CH3)2Cp2 at 10 Pa for 2 s, then SiH2Cl2 at 100 Pa for 10 s, each followed by 5 s in vacuum.", "method": {"slab": "The slab was cut from the crystal at rev-vdW-DF2's lattice (a = 7.444, c = 5.105 Å), and is 7.7 Å thick, with its lowest 53% of atoms held and Si and Ti outermost. In rev-vdW-DF2 it had the lowest surface energy of 13 endings of 3 low-index faces that aren't polar, each in its smallest cell, at chemical potentials midway between those of the film's equilibria with its two neighbouring solids. It's a magnet in rev-vdW-DF2, with up to 0.3 μB on an atom, and the learned potentials that proposed its structures take no spin.", "dft": "Plane-wave PAW DFT in our DFT code. Each adsorbed fragment and each step was calculated alone on a slab about 11 to 14 Å wide. Learned potentials proposed poses and paths, and rev-vdW-DF2 gave the structures and the adsorbates' harmonic vibrations. r²SCAN+rVV10, optB88-vdW and RPBE are single points on those. optB88-vdW is close kin to rev-vdW-DF2, so their agreement shows little. RPBE has no dispersion, and can leave a molecule unbound on those structures, which acts as a false barrier to its landing, so its kinetics means little for bulky precursors. r²SCAN+rVV10 would make this slab a magnet, so for states with a moment it ran without spin, and rev-vdW-DF2's change with spin was added. ", "network": "The steps were listed by rule: the loss of each ligand, the scissions of small fragments, chosen transfers of H and of ligands, and the ways to volatile products. A step outside that list may be faster. A metal complex or silane that any of our cycles doses is taken only in the pose in which it lands, even where a step makes it on the face. Some have a form that is lower by 0.2 to about 2 eV, so such a step can be far too slow. A larger ligand breaks down only by the one or two routes that a rough search with the learned potential PET-MAD found easiest, and takes H in one order. That choice matters: for one Ru precursor, adding other cycles' carbon fragments cut the growth 7 to 600 times, and the precursor's own deposition thousands of times.", "rates": "Harmonic transition-state theory, on the adsorbates' own modes less a saddle's lowest, with those under 50 cm⁻¹ raised to that, and ideal gases with their full entropy. There's no tunnelling, and equivalent paths count once. Diffusion and a molecule's landing in its adsorbed state are assumed to have no barrier. An atom joins or leaves a solid, with no barrier, as a bare adatom. On a flat face a lone one usually lies well above the solid, so the last ligand may leave more easily at a real step or island. A metal atom can also do so with one of the face's O, as at a kink, and in a further run with one halogen. Either can give etching, which may or may not be real. Where DFT's layers of a compound film's own elements, or of Al or Zn, gather into islands, atoms also pass straight between those and the solids, which can speed etching as well as growth, though a step's values are a lone adatom's. Other atoms first have to leave theirs.", "simulation": "Our own mean-field rate equations, with 15 sites a nm² and nothing fitted to measurements, ran from the clean face for up to 100 cycles. Residues can go on building up for thousands, so even a growth that isn't marked as still changing may later fall, or stop. By-products never return, one with a metal, Si or B but no C or H leaves no faster than its vapour pressure in that functional allows (where it isn't also a reactant, and the calculated solids and 100 Pa of O2 can make it up; RPBE's is often many powers of ten above the others', and can give false etching), and the face keeps its structure. In a cycle, residues stay on top and block the face, and a solid that their chemical potentials favour is only noted. The precursor was also run by itself, on the steps that all its cycles on this face share, and once more with its metal's carbides, nitrides, oxides and phosphides free to grow and one atomic layer of the film within reach. Any carbon of its own can also become graphite, with no barrier, in a third such run, and in no other. In those three its own O, and its N except on a nitride, are crowded as its other fragments are. No other solid has a surface of its own, so the model can miss the growth of an oxide that ends a real window. The cycles ended sooner only where they repeated exactly, or were very slow to integrate. Any others are marked as still changing if their deposit varied by over 5% plus 0.005 atoms a nm² in the last 30, unless they swing. A swing's mean can depend on the time steps. The metal and each calculated compound of the film's two elements can grow, with no barrier to nucleation or to mixing, though a bare metal atom reaches a compound only through its pure solid, and one atomic layer of the earlier film can react in each cycle, or in the whole of a reactant's run by itself. Many windows rest on that depth. Si or B that nothing takes up stays adsorbed, so its dose limits itself by assumption. Bare foreign adatoms that are under 1e-20 a site name no solid, unless the face also holds islands of them, or bare carbon chains.", "crowding": "A fragment's binding weakens as in DFT's layers of it, or of one with the same two or more atoms other than H, and steeply beyond the densest, which a small cell can make too sharp for a large ligand. Any other, and NH3, is raised by the layer's spreading pressure times its van der Waals footprint, and if it's volatile by at most its binding. Any attraction in DFT's layers is left out, unless single atoms gather into islands. A gas with a calculated vapour pressure counts as volatile above 1e-4 Pa, a sharp switch that can itself start or stop the growth. Only this cycle's own layers lend their curves, so another cycle on this face may crowd the same fragment differently. A molecule that may lie on top of the layer takes almost no room, so one that evaporates slowly can pile up past a layer. A metal complex's saddle is raised as its reactants are, and any other by the mean of its two sides. There are no hydrogen bonds between unlike species, so NH3 and H2O are hindered too much. In 5678 of our rev-vdW-DF2 calculations of a fragment or a saddle in a layer of another, made after this rule was chosen, the mean rise was 0.52 eV, and 0.80 eV by this rule, whose mean error was 0.50 eV (77% of the rises' mean size). 40% of those layers were of O, CO, Cl or F, and 75% on pure metals. A full layer can jam, since a step's products need their whole size in it, which can give a false lack of growth. Growth can be very sensitive to those sizes: making one residue 7% smaller cut one cycle's a hundredfold, and giving fragments that differ only in H their own sizes, in place of one, moved some onsets by over 200 K, in several functionals alike. The model also assumes that H crowds only H, that bare metal atoms crowd only each other, that a co-reactant's own O, N, halogen, Si, B, Al or Zn species crowd only each other (but for O beside a halide or oxide precursor), and that all the rest crowd each other. In DFT's layers those groups do crowd each other. The assumption stands in for a real layer's defects and for reactions on top of it, so the groups' amounts can add up to more than a real face holds. One further run has a single group. Where a layer was calculated in two cells, and its lone fragment binds more strongly in the wider one than in the narrower, that gain is left out, as is any smaller repulsion."}, "checks_against_measurements": ["This model missed our pass mark against published processes (70% of each outcome right, and temperatures within 50 K, better than guessing their median and 75% in order). So did an earlier version, whose cases guided its changes. It ran at its own doses, on flat faces, and is fitted to no case, but wasn't built blind to any. Growth counted, self-limited or not, at any temperature that the paper tried, unless one foreign solid stayed favoured. The figures are rev-vdW-DF2's. Its new cases are too few for a pass. Of 6 processes that grew the metal, it grew it in 3, but all of those are just old cases with one more dose. In 6 that grew an oxide or a nitride, it grew no metal, but nothing else either. For 7 precursors, its temperatures of decomposition were a mean 219 K from the published ones (42% of the absolute temperature; +162 K with its sign), or 120 K (23%; +40 K) if their carbon can become graphite, against 85 K for guessing their median. Many of the published ones are only upper bounds, and one is disputed. On the old cases, which are no test of the changes, it grew the metal in 19 of the 24 that did (RPBE in 4, and rev-vdW-DF2 in 2 if every adsorbate crowds every other), and wrongly in 3 of the 11 that didn't. It was off by 78 K (16%; +58 K) in 18 lowest reported temperatures of growth, against 47 K for guessing, and by 267 K (50%; +255 K) in 8 of decomposition, or 126 K (24%; +37 K) with graphite, against 86 K. Temperatures outside 50 to 650 °C count as those ends, and without graphite 9 of the 15 precursors didn't decompose below 650 °C. Most of the processes that grew the metal burn the ligands of Ru, Rh or Ir, and none confirms the model's growth from a chloride, or of a silicide or an aluminide.", "The model also missed our pass mark on published processes for Co, Cu, Ni, Pt, W and four nitrides, with no silicide or aluminide among them. They were listed beforehand, but the model was then changed after runs on closely related cycles, and a few weren't calculated. In rev-vdW-DF2 it grew the metal in 13 of 15 that did (7 if every adsorbate crowds every other, and 4 in RPBE), though two of those were only a Cu precursor's own decomposition. The count stayed at 13 until more of nitrogen's steps were added, which made it 14, but that came after these results had been seen, so the gain is no test. It grew the metal in just 2 of 12 more that had been set aside as poorer tests. It grew a conducting nitride in 2 of 10 that did, and only from 450 °C. Of 28 that gave an oxide, another nitride or nothing, it wrongly grew the conductor in 11 (4 with that crowding), and nothing in 14. With O₂ or O₃ as the only co-reactant, all 12 processes of Co, Cu, Ni and W really gave oxides, but it gave the metal in 7. It was off by a mean 122 K (23% of the absolute temperature; +89 K with its sign) in 11 lowest reported temperatures of growth, most of all on the nitrides, against 79 K for guessing their median. In 11 temperatures of decomposition, many only bounds and none on Cu or Ni, it was off by 264 K (51%; +264 K), or 135 K (26%; +84 K) with graphite, against 66 K. Those figures count as 650 °C the 2 that didn't grow below that, and the 7 that didn't decompose (1 with graphite).", "Against the tabulated enthalpies of 26 whole reactions of 12 precursors (halides, carbonyls and RuO₄), for each molecule of precursor, the mean absolute error was 1.57 eV (47% of the mean size) in rev-vdW-DF2, 1.59 (47%) in r²SCAN+rVV10, 1.94 (57%) in optB88-vdW and 1.76 (52%) in RPBE. Every one was too far uphill in every method, so the methods' spread doesn't show this error. VASP repeated three of them in all but RPBE, and was a further 0.05 to 0.36 eV uphill (2% to 13% of the error). In rev-vdW-DF2, 93 differences between them of over 0.3 eV (5.1 on average) were 15% off, and 95% had the right sign. So rev-vdW-DF2 missed our pass mark (0.5 eV and 15%). For 3 that burn two precursors' ligands, the mean absolute error was 5.53 eV (8.9% of the mean size) in rev-vdW-DF2, 4.46 (7.1%) in r²SCAN+rVV10, 5.67 (9.1%) in optB88-vdW and 4.88 (7.8%) in RPBE. So rev-vdW-DF2 missed our pass mark (the same).", "Against 15 barriers of small molecules on Ru, Rh, Ir and NiAl, derived from measurements (three are those of functionals that match molecular beams, one of them RPBE), the mean absolute error was 0.41 eV (46% of the mean size) in rev-vdW-DF2, 0.50 (55%) in r²SCAN+rVV10, 0.35 (39%) in optB88-vdW and 0.16 (18%) in RPBE. On average rev-vdW-DF2 put the 7 from the gas 0.56 eV (77%) too low, the 5 splittings on the surface 0.29 eV (31%) too low and the 3 recombinations 0.28 eV (22%) too high. In rev-vdW-DF2, 29 differences between them of over 0.2 eV (0.87 on average) were 58% off, and 86% had the right sign. So rev-vdW-DF2 missed our pass mark (0.2 eV and 25%, with differences under 50% off and 85% right in sign). RPBE met it. Trends between faces are barely tested. No measured case had a halogen, a precursor or a large ligand, or was on Mo or a silicide.", "Against 9 binding energies of H, O and small molecules on Ru, Rh and Ir, derived from measurements, the mean absolute error was 0.33 eV (29% of the mean size) in rev-vdW-DF2, 0.49 (43%) in r²SCAN+rVV10, 0.33 (29%) in optB88-vdW and 0.29 (25%) in RPBE. In rev-vdW-DF2, all of them were too strong. RPBE's error is mostly that of NH₃ and two alkanes, which it binds too weakly or not at all. In rev-vdW-DF2, 7 differences between them of over 0.2 eV (0.61 on average) were 25% off, and 100% had the right sign. So rev-vdW-DF2 missed our pass mark (0.2 eV and 25%, with differences under 50% off and 85% right in sign). Trends between faces are barely tested. No measured case had a halogen, a precursor or a large ligand, or was on Mo or a compound."], "this_network": {"fragments": 86, "steps": {"with a saddle": 107, "with no saddle on their lowest proposed path": 9, "with an estimated top": 11, "dropped, since a fragment of theirs falls apart by itself": 1}, "layers": 14}, "how_steps_are_given": "Each functional's list is the reaction energy and the barrier (electronic, in eV), and log10 of the rate constant per second at 200, 300 and 400 °C. All are for the bare face, and count from reactants that lie apart, so crowding changes them. A rate is the constant times each reactant's coverage, and a landing's is for one site at its dose's pressure. The bonds and the prefactor are rev-vdW-DF2's, and the prefactor goes with the electronic barrier at 300 °C. The lists of fastest steps rank only scissions, chosen transfers and desorption, and not additions or most other reverse steps, which may be faster.", "cycle": {"simulation": "rev-vdW-DF2's at 400 °C", "outcome": "etching, with solid C favoured; a dose converts or removes nearly all of the main solid within reach, so the amounts may depend on that assumed depth", "route": "A closed route for one unit of film, which doesn't run at any useful rate. It's pieced together from the commonest steps in any of that simulation's cycles, with a preference for taking up a co-reactant and for ordinary by-products.", "net": {"reaction": "5 Ti(CH3)2Cp2(g) + 9 SiH2Cl2(g) → Ti5Si3(s) + 10 CpH(g) + 6 SiHCl3(g) + 10/3 CH3CH2CH3(g) + 8/3 H2(g)", "electronic energy, and free energy at 200, 300 and 400 °C with each gas at 1 bar, in eV": {"rev-vdW-DF2": [0.16, -4.91, -5.99, -7.04], "r²SCAN+rVV10": [1.51, -3.55, -4.64, -5.69], "optB88-vdW": [1.35, -3.71, -4.8, -5.85], "RPBE": [-2.35, -7.42, -8.51, -9.55]}, "agreement": "The functionals agree on the sign at 300 °C, where they differ by up to 3.87 eV, or 65% of its mean size.", "by_other_methods": {"about": "Enthalpy at 298 K, partly from measurement. The gases and the solid's free atoms are in each method, in Gaussians, with rev-vdW-DF2's vibrations. The atoms condense by their elements' measured enthalpies of sublimation (CRC Handbook, 2000), and a compound forms from its elements in rev-vdW-DF2. It has no spin–orbit coupling, whose lowering of a heavy atom would put deposition further downhill. No rate or simulation uses it. Against the tabulated enthalpies of 12 reductions of gaseous halides and oxides by H₂, the mean absolute error was 0.46 eV (20% of the mean size) in ωB97M-V, 0.55 (23%) in ωB97M(2) and 0.35 (15%) in CCSD(T). So ωB97M-V missed our pass mark (0.5 eV and 15%). On the 26 reactions by which the slabs' methods were checked, the mean absolute error was 0.72 eV (21% of the mean size) in ωB97M-V, 0.85 (25%) in ωB97M(2) and 0.32 (9.4%) in CCSD(T). On the 3 that burn ligands, the mean absolute error was 1.68 eV (2.7% of the mean size) in ωB97M-V, 1.68 (2.7%) in ωB97M(2) and 0.32 (2.1%) in CCSD(T) (on the 1 that gave a value). No scored case had Rh or Ir.", "enthalpy_at_25_°C_eV": {"CCSD(T)": 0.86, "ωB97M-V": -2.08, "ωB97M(2)": 0.3}}}, "doses": [{"dose": "Ti(CH3)2Cp2", "sum": "5 Ti(CH3)2Cp2(g) + 3 Si* → Ti5Si3(s) + 10 cyclo[CCCCHCH]* + 10/3 CHCHC* + 160/3 H*", "steps": [{"step": "Ti(CH3)2Cp2(g) → Ti(CH3)2Cp2*", "times": "5", "rev-vdW-DF2": [-1.81, 0.0, 3.7, 3.7, 3.7], "r²SCAN+rVV10": [-1.92, 0.0, 3.7, 3.7, 3.7], "optB88-vdW": [-1.82, 0.0, 3.7, 3.7, 3.7], "RPBE": [-0.14, 0.0, 0.1, -0.1, -0.2]}, {"step": "Ti(CH3)2Cp2* → Ti(CH2)(CH3)Cp2* + H*", "times": "5", "note": "Its top isn't a converged saddle, but is held where a learned potential's was.", "rev-vdW-DF2": [-1.99, 0.57, 9.0, 9.7, 10.2], "r²SCAN+rVV10": [-1.88, 0.71, 7.5, 8.5, 9.2], "optB88-vdW": [-1.64, 0.69, 7.6, 8.6, 9.3], "RPBE": [-0.64, 1.22, 2.0, 3.9, 5.3], "log10_prefactor": 14.7}, {"step": "Ti(CH2)(CH3)Cp2* → Ti(CH3)Cp2* + CH2*", "times": "5", "rev-vdW-DF2": [-1.8, 1.02, 0.2, 2.4, 3.9], "r²SCAN+rVV10": [-1.89, 0.95, 0.9, 3.0, 4.4], "optB88-vdW": [-1.75, 0.77, 2.9, 4.6, 5.8], "RPBE": [-1.6, 0.31, 7.7, 8.6, 9.2], "bonds_at_the_saddle": "Ti–C 3.02 Å", "log10_prefactor": 11.3}, {"step": "Ti(CH3)Cp2* → TiCp2* + CH3*", "times": "5", "rev-vdW-DF2": [-0.87, 0.62, 7.0, 8.1, 8.9], "r²SCAN+rVV10": [-0.93, 0.71, 6.0, 7.3, 8.2], "optB88-vdW": [-0.86, 0.6, 7.2, 8.3, 9.0], "RPBE": [-0.85, 0.56, 7.5, 8.6, 9.3], "bonds_at_the_saddle": "Ti–C 3.20 Å", "log10_prefactor": 13.5}, {"step": "TiCp2* → Ti(cyclo[CCHCHCHCH])(Cp)* + H*", "times": "5", "rev-vdW-DF2": [-1.16, 0.76, 4.8, 6.2, 7.1], "r²SCAN+rVV10": [-1.19, 0.68, 5.7, 6.9, 7.7], "optB88-vdW": [-1.13, 0.78, 4.6, 6.0, 7.0], "RPBE": [-1.44, 0.55, 7.1, 8.1, 8.8], "bonds_at_the_saddle": "C–H 1.48 Å", "log10_prefactor": 12.9}, {"step": "Ti(cyclo[CCHCHCHCH])(Cp)* → Ti(Cp)* + cyclo[CCHCHCHCH]*", "times": "5", "note": "Its top isn't a converged saddle, but is held where a learned potential's was.", "rev-vdW-DF2": [0.05, 0.7, 6.1, 7.2, 8.0], "r²SCAN+rVV10": [0.02, 0.66, 6.6, 7.6, 8.3], "optB88-vdW": [0.05, 0.69, 6.3, 7.3, 8.1], "RPBE": [-0.12, 1.0, 2.9, 4.5, 5.7], "log10_prefactor": 13.3}, {"step": "Ti(Cp)* → Ti(cyclo[CCHCHCHCH])* + H*", "times": "5", "rev-vdW-DF2": [-0.74, 0.77, 5.8, 6.9, 7.7], "r²SCAN+rVV10": [-0.78, 0.84, 5.1, 6.4, 7.3], "optB88-vdW": [-0.58, 0.88, 4.6, 6.0, 6.9], "RPBE": [-0.17, 1.09, 2.4, 4.2, 5.4], "bonds_at_the_saddle": "C–H 1.52 Å", "log10_prefactor": 13.7}, {"step": "Ti(cyclo[CCHCHCHCH])* → Ti* + cyclo[CCHCHCHCH]*", "times": "5", "rev-vdW-DF2": [0.32, 0.75, 4.6, 5.9, 6.9], "r²SCAN+rVV10": [0.43, 0.9, 3.0, 4.6, 5.8], "optB88-vdW": [0.36, 0.74, 4.7, 6.1, 7.1], "RPBE": [0.55, 0.95, 2.5, 4.3, 5.5], "bonds_at_the_saddle": "Ti–C 3.96 Å", "log10_prefactor": 12.6}, {"step": "cyclo[CCHCHCHCH]* → cyclo[CCCHCHCH]* + H*", "times": "10", "rev-vdW-DF2": [-1.62, 0.3, 10.9, 11.2, 11.5], "r²SCAN+rVV10": [-1.73, 0.31, 10.7, 11.1, 11.4], "optB88-vdW": [-1.61, 0.34, 10.4, 10.8, 11.1], "RPBE": [-1.49, 0.37, 10.1, 10.6, 10.9], "bonds_at_the_saddle": "C–H 1.44 Å", "log10_prefactor": 13.8}, {"step": "cyclo[CCCHCHCH]* → cyclo[CCCCHCH]* + H*", "times": "10", "rev-vdW-DF2": [-0.99, 1.29, 0.8, 2.9, 4.4], "r²SCAN+rVV10": [-1.05, 1.36, 0.0, 2.2, 3.8], "optB88-vdW": [-0.93, 1.37, -0.1, 2.2, 3.8], "RPBE": [-0.78, 1.44, -0.9, 1.5, 3.3], "bonds_at_the_saddle": "C–H 1.68 Å", "log10_prefactor": 14.2}, {"step": "CH3* → CH2* + H*", "times": "5", "rev-vdW-DF2": [-0.64, 1.09, 3.4, 5.2, 6.5], "r²SCAN+rVV10": [-0.66, 1.12, 3.1, 4.9, 6.2], "optB88-vdW": [-0.59, 1.14, 2.8, 4.7, 6.1], "RPBE": [-0.45, 1.13, 2.9, 4.8, 6.1], "bonds_at_the_saddle": "C–H 1.54 Å", "log10_prefactor": 14.8}, {"step": "CH2* → CH* + H*", "times": "10", "rev-vdW-DF2": [-0.99, 0.52, 7.9, 8.8, 9.3], "r²SCAN+rVV10": [-1.1, 0.53, 7.8, 8.6, 9.2], "optB88-vdW": [-1.02, 0.53, 7.8, 8.7, 9.3], "RPBE": [-1.0, 0.49, 8.2, 9.0, 9.6], "bonds_at_the_saddle": "C–H 1.58 Å", "log10_prefactor": 13.3}, {"step": "2 CH* → C2H2*", "times": "10/3", "rev-vdW-DF2": [-0.47, 1.39, -2.3, 0.3, 2.1], "r²SCAN+rVV10": [-0.4, 1.49, -3.4, -0.6, 1.3], "optB88-vdW": [-0.41, 1.38, -2.3, 0.3, 2.2], "RPBE": [-0.48, 1.34, -1.8, 0.7, 2.5], "bonds_at_the_saddle": "C–C 2.36 Å", "log10_prefactor": 12.5}, {"step": "C2H2* → CHC* + H*", "times": "10/3", "rev-vdW-DF2": [-0.62, 1.06, 3.1, 4.8, 6.1], "r²SCAN+rVV10": [-0.68, 1.11, 2.6, 4.4, 5.7], "optB88-vdW": [-0.62, 1.12, 2.5, 4.4, 5.7], "RPBE": [-0.54, 1.12, 2.4, 4.3, 5.7], "bonds_at_the_saddle": "C–H 1.56 Å", "log10_prefactor": 14.2}, {"step": "CHC* + CH* → CHCHC*", "times": "10/3", "rev-vdW-DF2": [0.87, 2.06, -9.7, -5.8, -3.1], "r²SCAN+rVV10": [0.98, 2.25, -11.8, -7.5, -4.6], "optB88-vdW": [0.86, 2.11, -10.3, -6.3, -3.5], "RPBE": [0.77, 2.11, -10.2, -6.2, -3.5], "bonds_at_the_saddle": "C–C 1.91 Å", "log10_prefactor": 12.3}, {"step": "Ti* → Ti(s)", "times": "5", "reaction_energy_eV": {"rev-vdW-DF2": 0.0, "r²SCAN+rVV10": -0.03, "optB88-vdW": -0.03, "RPBE": 0.03}}, {"step": "5/4 Ti(s) + Si* → 1/4 Ti5Si4(s)", "times": "4", "reaction_energy_eV": {"rev-vdW-DF2": -1.54, "r²SCAN+rVV10": -1.71, "optB88-vdW": -1.47, "RPBE": -1.63}}, {"step": "Ti5Si4(s) → Ti5Si3(s) + Si*", "reaction_energy_eV": {"rev-vdW-DF2": 0.73, "r²SCAN+rVV10": 0.78, "optB88-vdW": 0.71, "RPBE": 0.79}}]}, {"dose": "SiH2Cl2", "sum": "10 cyclo[CCCCHCH]* + 9 SiH2Cl2(g) + 10/3 CHCHC* + 160/3 H* → 10 CpH(g) + 6 SiHCl3(g) + 10/3 CH3CH2CH3(g) + 8/3 H2(g) + 3 Si*", "steps": [{"step": "SiH2Cl2(g) → SiH2Cl2*", "times": "9", "rev-vdW-DF2": [-2.7, 0.0, 4.9, 4.9, 4.8], "r²SCAN+rVV10": [-2.83, 0.0, 4.9, 4.9, 4.8], "optB88-vdW": [-2.6, 0.0, 4.9, 4.9, 4.8], "RPBE": [-1.68, 0.0, 4.9, 4.9, 4.8]}, {"step": "SiH2Cl2* → SiHCl2* + H*", "times": "6", "rev-vdW-DF2": [-1.22, 0.4, 9.1, 9.7, 10.2], "r²SCAN+rVV10": [-1.27, 8.5, 9.3, 9.8], "optB88-vdW": [-1.19, 0.41, 8.9, 9.6, 10.1], "RPBE": [-1.01, 8.5, 9.3, 9.8], "bonds_at_the_saddle": "Si–H 2.19 Å", "log10_prefactor": 13.2}, {"step": "SiH2Cl2* → SiH2Cl* + Cl*, with no saddle by assumption", "times": "3", "note": "Many starts of SiH2Cl2* fell apart as they relaxed on the learned potential PET-MAD, so the simulation lets it split and rejoin with no saddle, beside any path that has one. DFT didn't test that.", "reaction_energy_eV": {"rev-vdW-DF2": -1.69, "r²SCAN+rVV10": -1.73, "optB88-vdW": -1.67, "RPBE": -1.35}}, {"step": "SiH2Cl* → SiHCl* + H*", "times": "3", "rev-vdW-DF2": [-0.84, 0.37, 9.3, 9.9, 10.4], "r²SCAN+rVV10": [-0.84, 0.53, 7.6, 8.6, 9.2], "optB88-vdW": [-0.83, 0.37, 9.3, 10.0, 10.4], "RPBE": [-0.76, 0.51, 7.8, 8.7, 9.4], "bonds_at_the_saddle": "Si–H 2.04 Å", "log10_prefactor": 13.2}, {"step": "SiHCl* → SiH* + Cl*", "times": "3", "note": "Its lowest proposed path only rose, with no saddle, so the barrier is a lower bound for that path.", "rev-vdW-DF2": [-1.1, 0.15, 11.4, 11.7, 11.9], "r²SCAN+rVV10": [-1.14, 0.19, 11.0, 11.3, 11.6], "optB88-vdW": [-1.07, 0.12, 11.7, 11.9, 12.1], "RPBE": [-0.89, 0.15, 11.4, 11.7, 11.9], "log10_prefactor": 13.0}, {"step": "SiHCl2* + Cl* → SiHCl3*", "times": "6", "rev-vdW-DF2": [1.95, 2.0, -8.0, -4.2, -1.5], "r²SCAN+rVV10": [2.05, 2.16, -9.7, -5.6, -2.7], "optB88-vdW": [1.89, 1.91, -7.0, -3.4, -0.9], "RPBE": [1.64, 1.82, -6.0, -2.6, -0.2], "bonds_at_the_saddle": "Cl–Si 2.46 Å", "log10_prefactor": 13.4}, {"step": "SiHCl3* → SiHCl3(g)", "times": "6", "rev-vdW-DF2": [2.62, 2.62, -10.5, -5.7, -2.4], "r²SCAN+rVV10": [2.68, 2.68, -11.1, -6.3, -2.9], "optB88-vdW": [2.58, 2.58, -10.0, -5.3, -2.1], "RPBE": [1.41, 1.41, 2.5, 4.9, 6.6], "log10_prefactor": 17.3}, {"step": "SiH* → Si* + H*", "times": "3", "rev-vdW-DF2": [-0.9, 0.25, 10.6, 11.0, 11.3], "r²SCAN+rVV10": [-0.99, 0.23, 10.7, 11.1, 11.4], "optB88-vdW": [-0.88, 0.27, 10.3, 10.7, 11.1], "RPBE": [-0.83, 0.26, 10.5, 10.9, 11.2], "bonds_at_the_saddle": "Si–H 2.11 Å", "log10_prefactor": 13.2}, {"step": "cyclo[CCCCHCH]* + H* → cyclo[CCCHCHCH]*", "times": "10", "rev-vdW-DF2": [0.99, 2.27, -10.6, -6.4, -3.4], "r²SCAN+rVV10": [1.05, 2.41, -12.0, -7.6, -4.5], "optB88-vdW": [0.93, 2.3, -10.9, -6.6, -3.6], "RPBE": [0.78, 2.22, -10.0, -5.9, -3.0], "bonds_at_the_saddle": "C–H 1.68 Å", "log10_prefactor": 13.6}, {"step": "cyclo[CCCHCHCH]* + H* → cyclo[CCHCHCHCH]*", "times": "10", "rev-vdW-DF2": [1.62, 1.91, -6.7, -3.2, -0.8], "r²SCAN+rVV10": [1.73, 2.04, -8.1, -4.3, -1.7], "optB88-vdW": [1.61, 1.95, -7.1, -3.6, -1.0], "RPBE": [1.49, 1.86, -6.1, -2.7, -0.3], "bonds_at_the_saddle": "C–H 1.44 Å", "log10_prefactor": 13.6}, {"step": "cyclo[CCHCHCHCH]* + H* → (Cp)*", "times": "10", "rev-vdW-DF2": [0.9, 1.66, -4.7, -1.6, 0.6], "r²SCAN+rVV10": [1.01, 1.79, -6.0, -2.7, -0.4], "optB88-vdW": [0.83, 1.65, -4.6, -1.5, 0.7], "RPBE": [0.69, 1.54, -3.4, -0.5, 1.5], "bonds_at_the_saddle": "C–H 1.53 Å", "log10_prefactor": 13.0}, {"step": "(Cp)* + H* → CpH*", "times": "10", "rev-vdW-DF2": [1.38, 1.88, -6.7, -3.3, -0.8], "r²SCAN+rVV10": [1.42, 2.0, -8.0, -4.3, -1.7], "optB88-vdW": [1.42, 1.95, -7.5, -3.9, -1.4], "RPBE": [1.39, 1.88, -6.8, -3.3, -0.9], "bonds_at_the_saddle": "C–H 1.45 Å", "log10_prefactor": 13.3}, {"step": "CpH* → CpH(g)", "times": "10", "rev-vdW-DF2": [2.26, 2.26, -5.9, -1.8, 1.1], "r²SCAN+rVV10": [2.37, 2.37, -7.2, -2.8, 0.2], "optB88-vdW": [2.1, 2.1, -4.2, -0.4, 2.3], "RPBE": [0.77, 0.77, 9.9, 11.3, 12.2], "log10_prefactor": 18.1}, {"step": "CHCHC* + H* → CH2CHC*", "times": "10/3", "rev-vdW-DF2": [1.35, 2.09, -8.7, -4.8, -2.1], "r²SCAN+rVV10": [1.45, 2.23, -10.2, -6.1, -3.2], "optB88-vdW": [1.31, 2.14, -9.2, -5.2, -2.5], "RPBE": [1.19, 2.06, -8.3, -4.5, -1.9], "bonds_at_the_saddle": "C–H 1.49 Å", "log10_prefactor": 13.6}, {"step": "CH2CHC* + H* → CH3CHC*", "times": "10/3", "rev-vdW-DF2": [0.97, 1.62, -3.6, -0.6, 1.5], "r²SCAN+rVV10": [1.05, 1.74, -4.8, -1.6, 0.7], "optB88-vdW": [0.97, 1.64, -3.8, -0.7, 1.4], "RPBE": [0.87, 1.56, -2.9, 0.0, 2.0], "bonds_at_the_saddle": "C–H 1.78 Å", "log10_prefactor": 13.7}, {"step": "CH3CHC* + H* → CH3CH2C*", "times": "10/3", "rev-vdW-DF2": [0.86, 1.66, -3.9, -0.8, 1.3], "r²SCAN+rVV10": [0.88, 1.75, -5.0, -1.7, 0.6], "optB88-vdW": [0.8, 1.62, -3.5, -0.5, 1.6], "RPBE": [0.56, 1.44, -1.6, 1.0, 2.9], "bonds_at_the_saddle": "C–H 1.83 Å", "log10_prefactor": 13.7}, {"step": "CH3CH2C* + H* → CH3CH2CH*", "times": "10/3", "rev-vdW-DF2": [1.07, 1.54, -3.1, -0.3, 1.8], "r²SCAN+rVV10": [1.18, 1.66, -4.4, -1.3, 0.8], "optB88-vdW": [1.08, 1.59, -3.6, -0.7, 1.4], "RPBE": [1.01, 1.53, -3.0, -0.2, 1.8], "bonds_at_the_saddle": "C–H 1.56 Å", "log10_prefactor": 13.3}, {"step": "CH3CH2CH* + H* → CH3CH2CH2*", "times": "10/3", "rev-vdW-DF2": [0.74, 1.72, -5.0, -1.8, 0.4], "r²SCAN+rVV10": [0.77, 1.84, -6.2, -2.8, -0.4], "optB88-vdW": [0.71, 1.7, -4.8, -1.6, 0.6], "RPBE": [0.57, 1.69, -4.6, -1.5, 0.7], "bonds_at_the_saddle": "C–H 1.95 Å", "log10_prefactor": 13.3}, {"step": "CH3CH2CH2* + H* → CH3CH2CH3*", "times": "10/3", "rev-vdW-DF2": [1.89, 2.21, -9.9, -5.8, -2.9], "r²SCAN+rVV10": [1.99, 2.35, -11.4, -7.0, -3.9], "optB88-vdW": [1.8, 2.21, -9.9, -5.8, -2.8], "RPBE": [1.45, 2.15, -9.3, -5.3, -2.4], "bonds_at_the_saddle": "C–H 1.46 Å", "log10_prefactor": 13.7}, {"step": "CH3CH2CH3* → CH3CH2CH3(g)", "times": "10/3", "rev-vdW-DF2": [0.48, 0.48, 11.6, 12.4, 12.9], "r²SCAN+rVV10": [0.54, 0.54, 11.0, 11.8, 12.4], "optB88-vdW": [0.51, 0.51, 11.4, 12.2, 12.7], "RPBE": [-0.24, 0.0, 13.0, 13.1, 13.1], "log10_prefactor": 16.6}, {"step": "2 H* → H2*", "times": "8/3", "rev-vdW-DF2": [2.3, 2.41, -12.1, -7.6, -4.4], "r²SCAN+rVV10": [2.49, 2.59, -14.1, -9.2, -5.8], "optB88-vdW": [2.28, 2.4, -12.1, -7.5, -4.4], "RPBE": [2.16, 2.29, -10.9, -6.5, -3.5], "bonds_at_the_saddle": "H–H 0.84 Å", "log10_prefactor": 13.6}, {"step": "H2* → H2(g)", "times": "8/3", "rev-vdW-DF2": [0.38, 0.38, 10.9, 11.4, 11.8], "r²SCAN+rVV10": [0.42, 0.42, 10.5, 11.1, 11.5], "optB88-vdW": [0.36, 0.36, 11.2, 11.7, 12.0], "RPBE": [0.17, 0.17, 13.0, 13.1, 13.1], "log10_prefactor": 14.8}]}]}, "competing_reactions": {"fastest_steps_of_each_reactant_and_ligand": {"Ti(CH3)2Cp2*": [{"step": "Ti(CH3)2Cp2* → Ti(CH2)(CH3)Cp2* + H*", "values": "as above"}, {"step": "Ti(CH3)2Cp2* → Ti(cyclo[CCHCHCHCH])(CH3)2(Cp)* + H*", "rev-vdW-DF2": [-1.57, 0.46, 8.7, 9.4, 9.9], "r²SCAN+rVV10": [-1.55, 0.54, 7.9, 8.7, 9.3], "optB88-vdW": [-1.44, 0.47, 8.6, 9.3, 9.8], "RPBE": [-0.82, 0.74, 5.7, 6.9, 7.8], "bonds_at_the_saddle": "C–H 1.72 Å", "log10_prefactor": 13.4}, {"step": "Ti(CH3)2Cp2* → Ti(CH3)2(Cp)* + (Cp)*", "note": "Its top isn't a converged saddle, but is held where a learned potential's was.", "rev-vdW-DF2": [-2.51, 8.4, 9.2, 9.7], "r²SCAN+rVV10": [-2.44, 0.42, 8.6, 9.3, 9.8], "optB88-vdW": [-2.22, 0.42, 8.6, 9.4, 9.9], "RPBE": [-1.46, 8.4, 9.2, 9.7], "log10_prefactor": 13.1}, {"step": "Ti(CH3)2Cp2* → Ti(CH3)2Cp2(g)", "rev-vdW-DF2": [1.81, 1.81, -1.1, 2.2, 4.6], "r²SCAN+rVV10": [1.92, 1.92, -2.3, 1.3, 3.7], "optB88-vdW": [1.82, 1.82, -1.2, 2.2, 4.5], "RPBE": [0.14, 0.14, 13.0, 13.1, 13.1], "log10_prefactor": 18.2}], "SiH2Cl2*": [{"step": "SiH2Cl2* → SiH2Cl* + Cl*", "rev-vdW-DF2": [-1.69, 0.06, 12.3, 12.4, 12.5], "r²SCAN+rVV10": [-1.73, 0.09, 12.0, 12.1, 12.2], "optB88-vdW": [-1.67, 0.05, 12.4, 12.5, 12.6], "RPBE": [-1.35, 0.06, 12.3, 12.4, 12.4], "bonds_at_the_saddle": "Cl–Si 2.74 Å", "log10_prefactor": 12.9}, {"step": "SiH2Cl2* → SiHCl2* + H*", "values": "as above"}, {"step": "SiH2Cl2* → SiH2Cl2(g)", "rev-vdW-DF2": [2.7, 2.7, -10.9, -6.0, -2.6], "r²SCAN+rVV10": [2.83, 2.83, -12.4, -7.3, -3.7], "optB88-vdW": [2.6, 2.6, -9.9, -5.2, -1.9], "RPBE": [1.68, 1.68, -0.1, 2.9, 5.0], "log10_prefactor": 17.7}], "CH3*": [{"step": "CH3* → CH2* + H*", "values": "as above"}, {"step": "CH3* → CH3(g)", "rev-vdW-DF2": [3.22, 3.22, -16.3, -10.5, -6.4], "r²SCAN+rVV10": [3.15, 3.15, -15.5, -9.9, -5.9], "optB88-vdW": [3.12, 3.12, -15.3, -9.7, -5.7], "RPBE": [2.5, 2.5, -8.7, -4.2, -1.1], "log10_prefactor": 17.8}], "(Cp)*": [{"step": "(Cp)* → cyclo[CCHCHCHCH]* + H*", "rev-vdW-DF2": [-0.9, 0.76, 6.1, 7.3, 8.1], "r²SCAN+rVV10": [-1.01, 0.78, 5.9, 7.1, 8.0], "optB88-vdW": [-0.83, 0.82, 5.4, 6.8, 7.7], "RPBE": [-0.69, 0.85, 5.1, 6.5, 7.4], "bonds_at_the_saddle": "C–H 1.53 Å", "log10_prefactor": 14.0}]}, "the_precursor_alone": {"about": "One dose and purge of the precursor on the clean face at 400 °C, in rev-vdW-DF2's simulation.", "gases_given_off_less_taken_up_per_nm2": {"H2(g)": 3.4, "Ti(CH3)2Cp2(g)": -0.81}, "left_on_each_nm2": {"H*": 2.1, "cyclo[CCCCHCH]*": 1.6, "C*": 0.82, "Ti*": 0.81, "C2H2*": 0.39}, "one_of_its_routes": "Ti(CH3)2Cp2(g) → Ti* + 2 cyclo[CCCCHCH]* + 5 H2(g) + C2H2*", "steps": [{"step": "Ti(CH3)2Cp2(g) → Ti(CH3)2Cp2*", "values": "as above"}, {"step": "Ti(CH3)2Cp2* → Ti(CH3)2(Cp)* + (Cp)*", "values": "as above"}, {"step": "Ti(CH3)2(Cp)* → Ti(CH3)(Cp)* + CH3*", "rev-vdW-DF2": [-0.91, 0.41, 7.9, 8.6, 9.2], "r²SCAN+rVV10": [-0.93, 0.49, 7.1, 8.0, 8.6], "optB88-vdW": [-0.85, 7.6, 8.4, 9.0], "RPBE": [-0.77, 0.49, 7.0, 7.9, 8.6], "bonds_at_the_saddle": "Ti–C 2.78 Å", "log10_prefactor": 12.3}, {"step": "Ti(CH3)(Cp)* → Ti(Cp)* + CH3*", "rev-vdW-DF2": [-0.81, 0.61, 6.2, 7.5, 8.4], "r²SCAN+rVV10": [-0.83, 0.68, 5.4, 6.9, 7.9], "optB88-vdW": [-0.84, 0.6, 6.4, 7.6, 8.5], "RPBE": [-1.29, 0.27, 9.9, 10.5, 11.0], "bonds_at_the_saddle": "Ti–C 2.62 Å", "log10_prefactor": 12.9}, {"step": "Ti(Cp)* → Ti(cyclo[CCHCHCHCH])* + H*", "values": "as above"}, {"step": "Ti(cyclo[CCHCHCHCH])* → Ti* + cyclo[CCHCHCHCH]*", "values": "as above"}, {"step": "(Cp)* → cyclo[CCHCHCHCH]* + H*", "values": "as above"}, {"step": "cyclo[CCHCHCHCH]* → cyclo[CCCHCHCH]* + H*", "times": "2", "values": "as above"}, {"step": "cyclo[CCCHCHCH]* → cyclo[CCCCHCH]* + H*", "times": "2", "values": "as above"}, {"step": "CH3* → CH2* + H*", "times": "2", "values": "as above"}, {"step": "CH2* → CH* + H*", "times": "2", "values": "as above"}, {"step": "2 CH* → C2H2*", "values": "as above"}, {"step": "2 H* → H2*", "times": "5", "values": "as above"}, {"step": "H2* → H2(g)", "times": "5", "values": "as above"}]}, "by_thermodynamics": {"about": "Each reactant's most favourable overall reaction by itself or with the film, whatever its rate, among the calculated solids and this network's gases, by rev-vdW-DF2's free energy at 300 °C.", "Ti(CH3)2Cp2": {"reaction": "76/5 Ti5Si3(s) + Ti(CH3)2Cp2(g) → 57/5 Ti5Si4(s) + 8 TiH2(s) + 12 TiC(s)", "electronic energy, and free energy at 200, 300 and 400 °C with each gas at 1 bar, in eV": {"rev-vdW-DF2": [-22.35, -21.2, -20.69, -20.15], "r²SCAN+rVV10": [-23.09, -21.93, -21.42, -20.89], "optB88-vdW": [-23.26, -22.11, -21.6, -21.06], "RPBE": [-13.84, -12.68, -12.17, -11.64]}, "agreement": "The functionals agree on the sign at 300 °C, where they differ by up to 9.43 eV, or 50% of its mean size."}, "SiH2Cl2": {"reaction": "13/5 Ti5Si3(s) + SiH2Cl2(g) → 11/5 Ti5Si4(s) + TiCl2(s) + TiH2(s)", "electronic energy, and free energy at 200, 300 and 400 °C with each gas at 1 bar, in eV": {"rev-vdW-DF2": [-3.36, -2.16, -1.93, -1.69], "r²SCAN+rVV10": [-3.45, -2.25, -2.01, -1.78], "optB88-vdW": [-3.49, -2.29, -2.06, -1.82], "RPBE": [-1.67, -0.47, -0.24, 0.0]}, "agreement": "The functionals agree on the sign at 300 °C, where they differ by up to 1.82 eV, or 117% of its mean size."}}, "decomposition_in_the_gas": {"method": "Single points in Gaussian bases in our DFT code, on PBE0-D3(BJ) structures, for the single steps that a search with the learned potential OrbMol-v2 found likeliest. Saddles have transition-state theory's rates, and bonds that break without one a ceiling, from rejoining at every collision. The rates are for 10 Pa of the vapour in 100 Pa of N2, and are forward ones alone, so less is lost where the products rejoin. Surfaces, chains and routes of several steps aren't counted, and can be far faster. Against 5 measured rates of silanes' and aluminium alkyls' eliminations at high pressure, the rates were off by a mean factor of 18.1 in ωB97M-V, 19.8 in PBE0-D3(BJ) and 86.0 in r²SCAN-D4. As free-energy barriers, in ωB97M-V, 8 differences between them of over 0.2 eV (0.68 on average) were 29% off, and 100% had the right sign. So ωB97M-V missed our pass mark (tenfold, with differences under 50% off and 85% right in sign). No transition metal's rate was checked, nor the slowing at low pressure. These rates aren't in the simulation.", "Ti(CH3)2Cp2": {"fastest_at_400_°C": "Ti(CH3)2Cp2 → Ti(CH3)Cp2 + CH3", "log10 of a ceiling on the calculated channels' forward rate per second at 200, 300 and 400 °C": {"ωB97M-V": [1.0, 4.1, 6.0], "PBE0-D3(BJ)": [1.0, 4.1, 6.0], "r²SCAN-D4": [0.5, 3.6, 5.8], "ωB97M(2)": [-0.6, 2.1, 4.5], "CCSD(T)": [-0.4, 2.2, 4.4]}}, "SiH2Cl2": {"fastest_at_400_°C": "SiH2Cl2 → SiHCl + HCl", "log10 of the calculated channels' forward rate per second at 200, 300 and 400 °C": {"ωB97M-V": [-18.9, -13.3, -9.4], "PBE0-D3(BJ)": [-17.4, -12.1, -8.4], "r²SCAN-D4": [-18.2, -12.7, -8.9], "ωB97M(2)": [-19.7, -14.0, -10.0], "CCSD(T)": [-19.3, -13.6, -9.7]}}}}, "simulated_growth": {"about": "Simulated every 25 °C. Growth is the metal's atoms a nm² in the last cycle, and counts from 0.15. It's unlimited, as in chemical vapour deposition, if it's over 30 or if a dose of the precursor by itself still deposits over a quarter as much after 200 to 1,900 s of it, on the shared steps, which lack any traps or routes that this cycle's add. That deposit may then still be changing, by tenfold or more. What one reactant deposits otherwise is named at about that share, and etching is a net loss of the metal. Such rates assume an endless supply of gas. Self-limited growth needn't be saturated, since the cycle may clear the residues that stop a reactant by itself. A window is where growth is self-limited, the metal's share of the deposit is within 9 at.% of the film's, the precursor doesn't go on depositing with its residues, and no foreign solid is named. One is named only if it's favoured at the end of every dose (in unlimited growth, of the precursor's), among the elements and the incomplete set of compounds, nearly all binary, that were calculated. The face also has to hold over one atom a nm² of each of its foreign elements, even if only in whole ligands, so a solid may be favoured within a window too. Of several, the one that gains most for each of its atoms is named, though another may be more stable. Where the cycles swing, and no solid passes that test in all of them, one that passes it in over half of them is named. All four functionals put every checked deposition from a halide, a carbonyl or RuO4 too far uphill, by about half of its enthalpy's mean size, so a lack of growth, or etching, may be false even where they agree.", "doubt": "The precursor's carbon has no sink in the model's main runs, so any that stays shuts the face, and limits the growth by assumption. A lack of deposition by the precursor alone, or a window's upper end, is therefore no sign that it's stable. In the other limit, if its carbon can also become graphite with no barrier, which may be too easy, the precursor alone still stops up to 650 °C in rev-vdW-DF2. Other residues, or fragments that don't reach bare C, can still shut the face, so that is no sign of stability either. In RPBE the equations couldn't be integrated at some temperatures up to 400 °C, which count as giving no growth. At 175 and 250 to 275 °C in RPBE the cycles don't settle, but swing, and their mean is given. Such swings need the model's uniform layer, and may not be real. In rev-vdW-DF2 at 275 to 400 °C a dose converts or removes nearly all of the main solid in the one layer within reach, so with a deeper reach it might go on.", "rev-vdW-DF2": {"outcomes": {"50 to 150 °C": "no growth of Ti5Si3, with solid TiCl3 favoured", "175 °C": "no growth of Ti5Si3", "200 to 225 °C": "etching", "250 °C": "etching, with solid TiC favoured", "275 °C": "etching, with solid TiC favoured; a dose converts or removes nearly all of the main solid within reach, so the amounts may depend on that assumed depth", "300 to 325 °C": "etching; a dose converts or removes nearly all of the main solid within reach, so the amounts may depend on that assumed depth", "350 to 575 °C": "etching, with solid C favoured; a dose converts or removes nearly all of the main solid within reach, so the amounts may depend on that assumed depth", "600 to 650 °C": "etching; a dose converts or removes nearly all of the main solid within reach, so the amounts may depend on that assumed depth"}, "°C": [100, 150, 200, 250, 300, 350, 400], "Ti in a cycle": [0, -0.015, -0.19, -2.2, -9.4, -9.4, -9.4], "Si in a cycle": [0, -0.009, -0.11, -1.3, -5.6, -5.6, -5.6], "Ti from the precursor alone, with no sink for its carbon": [0, 0, 0, 0, 0, 0, 0], "Ti from the precursor alone, if its residues can form solids, and its carbon graphite, with no barrier": [0, 0, 0, 0, 0, 0, 0], "C left in broken ligands by its first dose": [9.3, 9.4, 9.4, 9.1, 9.2, 10, 9.8], "at_175_°C_where_the_cycles_give_no_growth": {"left_on_each_nm2": {"SiH2Cl*": 4.7, "CH2*": 2.5, "Ti(cyclo[CCHCHCHCH])(Cp)*": 1.1}}}, "r²SCAN+rVV10": {"°C": [100, 150, 200, 250, 300, 350, 400], "Ti in a cycle": [0, 0, 0], "Si in a cycle": [0, 0, 0, 0], "Ti from the precursor alone, with no sink for its carbon": [0, 0, 0, 0, 0, 0, 0], "Ti from the precursor alone, if its residues can form solids, and its carbon graphite, with no barrier": [0, 0, 0, 0, 0, 0, 0], "C left in broken ligands by its first dose": [9.0, 9.5, 9.6, 9.2, 9.1, 9.5, 10], "at_275_°C_where_the_cycles_give_no_growth": {"left_on_each_nm2": {"SiH2Cl*": 4.4, "CH2*": 2.3, "cyclo[CCCCHCH]*": 1.1}}}, "optB88-vdW": {"outcomes": {"50 to 150 °C": "no growth of Ti5Si3, with solid TiCl3 favoured", "175 °C": "no growth of Ti5Si3", "200 °C": "etching", "225 to 250 °C": "etching, with solid TiC favoured", "275 to 325 °C": "etching; a dose converts or removes nearly all of the main solid within reach, so the amounts may depend on that assumed depth", "350 °C": "etching, with solid C favoured; a dose converts or removes nearly all of the main solid within reach, so the amounts may depend on that assumed depth", "375 to 400 °C": "etching; a dose converts or removes nearly all of the main solid within reach, so the amounts may depend on that assumed depth", "425 to 600 °C": "etching, with solid C favoured; a dose converts or removes nearly all of the main solid within reach, so the amounts may depend on that assumed depth", "625 to 650 °C": "etching; a dose converts or removes nearly all of the main solid within reach, so the amounts may depend on that assumed depth"}, "°C": [100, 150, 200, 250, 300, 350, 400], "Ti in a cycle": [0, -0.014, -0.26, -4.2, -9.4, -9.4, -9.4], "Si in a cycle": [0, -0.0086, -0.16, -2.5, -5.6, -5.6, -5.6], "Ti from the precursor alone, with no sink for its carbon": [0, 0, 0, 0, 0, 0, 0], "Ti from the precursor alone, if its residues can form solids, and its carbon graphite, with no barrier": [0, 0, 0, 0, 0, 0, 0], "still_changing_in_the_last_cycle": "125 °C", "C left in broken ligands by its first dose": [9.3, 9.4, 9.4, 9.2, 9.6, 11, 10], "at_175_°C_where_the_cycles_give_no_growth": {"left_on_each_nm2": {"H*": 4.8, "SiH2Cl*": 2.8, "CH2*": 2.6, "Cl*": 1.6}}}, "RPBE": {"outcomes": {"50 to 125 °C": "no growth of Ti5Si3, with solid TiCl3 favoured", "150 °C": "etching", "175 °C": "etching; a dose converts or removes nearly all of the main solid within reach, so the amounts may depend on that assumed depth", "200 to 225 °C": "no growth of Ti5Si3, with solid TiCl3 favoured", "250 °C": "etching, with solid TiCl3 favoured; a dose converts or removes nearly all of the main solid within reach, so the amounts may depend on that assumed depth", "275 to 350 °C": "etching; a dose converts or removes nearly all of the main solid within reach, so the amounts may depend on that assumed depth", "375 to 425 °C": "the equations couldn't be integrated", "450 to 650 °C": "etching; a dose converts or removes nearly all of the main solid within reach, so the amounts may depend on that assumed depth"}, "°C": [100, 150, 200, 250, 300, 350], "Ti in a cycle": [0, -1.8, 0, -0.22, -9.4, -9.4], "Si in a cycle": [0, -1.1, 0, -0.13, -5.6, -5.6], "Ti from the precursor alone, with no sink for its carbon": [0, 0, 0, 0, 0, 0], "Ti from the precursor alone, if its residues can form solids, and its carbon graphite, with no barrier": [0, 0, 0, 0, 0, 0], "where_the_layer_swings_from_cycle_to_cycle_so_that_the_last_ones'_mean_is_given": "175 and 250 to 275 °C", "C left in broken ligands by its first dose": [0, 0.0052, 0.011, 0.02, 0.034, 0.052], "at_225_°C_where_the_cycles_give_no_growth": {"left_on_each_nm2": {"Cl*": 6.1, "H*": 2.2, "C*": 0.22, "cyclo[CCCHCHCH]*": 0.18}}}, "rev-vdW-DF2, if every adsorbate crowds every other": {"50 to 150 °C": "no growth of Ti5Si3, with solid TiCl3 favoured", "175 to 225 °C": "no growth of Ti5Si3, with solid TiC favoured", "250 to 275 °C": "etching, with solid TiC favoured", "300 to 325 °C": "etching, with solid TiC favoured; a dose converts or removes nearly all of the main solid within reach, so the amounts may depend on that assumed depth", "350 °C": "etching, with solid C favoured; a dose converts or removes nearly all of the main solid within reach, so the amounts may depend on that assumed depth", "375 °C": "etching; a dose converts or removes nearly all of the main solid within reach, so the amounts may depend on that assumed depth", "400 to 650 °C": "etching, with solid C favoured; a dose converts or removes nearly all of the main solid within reach, so the amounts may depend on that assumed depth"}, "rev-vdW-DF2, if a metal atom can join or leave the film with one halogen, as at a kink": {"50 to 125 °C": "no growth of Ti5Si3, with solid TiCl3 favoured", "150 °C": "no growth of Ti5Si3", "175 to 200 °C": "etching", "225 to 325 °C": "etching; a dose converts or removes nearly all of the main solid within reach, so the amounts may depend on that assumed depth", "350 to 575 °C": "etching, with solid C favoured; a dose converts or removes nearly all of the main solid within reach, so the amounts may depend on that assumed depth", "600 to 650 °C": "etching; a dose converts or removes nearly all of the main solid within reach, so the amounts may depend on that assumed depth"}}, "one_simulated_cycle": {"about": "Cycle 100 of rev-vdW-DF2's simulation at 400 °C, on each nm². Only the largest amounts are given.", "doses": [{"dose": "Ti(CH3)2Cp2", "gases_given_off_less_taken_up": {}, "left_after_its_purge": {"C*": 2.4, "Cl*": 2.4, "H*": 2.1, "TiCl3*": 0.41, "CHCHC*": 0.4, "cyclo[CCCCHCH]*": 0.075}, "change_in_solids": {"TiSi(s)": 3.9, "Ti5Si3(s)": -1.9, "Ti5Si4(s)": 1.0}}, {"dose": "SiH2Cl2", "gases_given_off_less_taken_up": {"SiH2Cl2(g)": -140000, "SiHCl3(g)": 71000, "SiH3Cl(g)": 71000, "SiCl2(g)": 3000, "H2(g)": 3000, "SiH4(g)": 95, "TiCl4(g)": 9.4}, "left_after_its_purge": {"Cl*": 2.5, "C*": 2.4, "H*": 2.1, "Si*": 1.8, "SiCl2*": 0.53, "CHCHC*": 0.4}, "change_in_solids": {"TiSi(s)": -3.9, "Ti5Si4(s)": -1.0}}]}, "simulated_window_up_to_400_°C": {"rev-vdW-DF2": "none", "r²SCAN+rVV10": "none", "optB88-vdW": "none", "RPBE": "none", "agreement": "No functional has one.", "rev-vdW-DF2, if every adsorbate crowds every other": "none", "rev-vdW-DF2, if a metal atom can join or leave the film with one halogen, as at a kink": "none"}}